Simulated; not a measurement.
{"formula": "TmTi2Ga4", "space_group": "I4/mmm", "property": "magnetic ordering temperature, exchange couplings and magnons", "method": {"name": "r²SCAN linear response, with a classical Monte Carlo", "program": "Our DFT code and UppASD 6.0.2"}, "notes": ["The spins are turned slightly, with all the electrons free to relax, and the energy is mapped on E = −Σ J e·e over pairs of unit vectors, so a positive J favours parallel spins.", "The Curie–Weiss temperature is much rougher than an ordering temperature, and can have the wrong sign where couplings compete.", "A coupling's neighbours are the number of such pairs that an atom of its first site has, on average.", "The remaining notes are on the crystal's structure and ground state.", "Tm is calculated as trivalent, with its 4f electrons held in the core, so their moment and levels are left out. Its PAW file is pslibrary's, regenerated with an added f projector that was set by agreement with VASP.", "r²SCAN can give a metal moments that are too large, or that the real one lacks, and can choose the wrong order."], "caution": "Some of these results are doubtful; see the notes after them.", "values": {"neel_temperature_without_4f_moments_K": 110, "mean_field_temperature_without_4f_moments_K": 311, "curie_weiss_temperature_without_4f_moments_K": 277, "model_keeps_the_order": true, "magnon_bandwidth_meV": 341, "fastest_magnon_speed_km_per_s": null, "slowest_magnon_speed_km_per_s": null, "mean_spins_with_what_they_induce_μB": {"Ti": 0.87}, "chief_couplings": [{"pair": "Ti–Ti", "distance_Å": 2.76, "neighbours": 2, "spins": "parallel", "J_meV": 36.8}, {"pair": "Ti–Ti", "distance_Å": 4.69, "neighbours": 4, "spins": "opposed", "J_meV": 2.7}, {"pair": "Ti–Ti", "distance_Å": 5.44, "neighbours": 8, "spins": "opposed", "J_meV": -2.1}, {"pair": "Ti–Ti", "distance_Å": 5.52, "neighbours": 2, "spins": "parallel", "J_meV": 2.1}, {"pair": "Ti–Ti", "distance_Å": 7.19, "neighbours": 4, "spins": "parallel", "J_meV": -1.5}, {"pair": "Ti–Ti", "distance_Å": 7.19, "neighbours": 4, "spins": "parallel", "J_meV": 0.9}, {"pair": "Ti–Ti", "distance_Å": 8.29, "neighbours": 2, "spins": "parallel", "J_meV": -2.5}]}, "structure": {"cell": {"a": 6.636, "c": 5.524}, "sites": [["Tm", "2a", 0, 0, 0], ["Ti", "4d", 0, 0.5, 0.25], ["Ga", "8h", 0.3047, 0.3047, 0]], "relaxed_in": "r²SCAN", "starting_structure": "a calculated one from the Materials Project"}, "ground_state": {"method": "r²SCAN", "program": "our DFT code", "energy_above_hull_meV_per_atom": 1, "magnetic_order_without_4f_moments": "antiferromagnetic"}, "notes_on_the_results": {"notes": ["In this calculation it is a metal. The 4f spins of Tm are left out, since those electrons are held in the core. So these results are for the other spins alone. In the real crystal the 4f spins couple to those, which can change the order, its temperature and its magnons, most where the other spins' own couplings are weak.", "All of one atom's couplings add up to: Ti +80.3 meV. In such a sum each counts as positive where it favours this order. The model fades them out between 12 and 24 Å, and each sum is of the faded ones, though the chief couplings are given whole. In the model, parallel spins lie 4.3 meV per spin above this order, with the structure held.", "In the model this order is stable against every small turn, so no spiral, canting or other order lies lower.", "Moments this small change their size as they turn, which the model leaves out, so the temperatures may be wrong by a factor of two or more. Couplings that oppose this order cancel 31% of those that favour it. The Monte Carlo's figure is sensitive to errors in that share.", "The magnons are from linear spin-wave theory without anisotropy. The higher magnons would be broadened by the electrons' spin flips. The model holds these small moments at a fixed size, so its magnons may be far off.", "The response is on a k-mesh of 432 points, with a smearing of 0.1 eV.", "A metal's distant couplings converge slowly. In our test on 142 metals of up to 16 atoms, by the force theorem, a k-mesh 1.5 times as fine, with the couplings faded out by 36 Å, changed the mean-field temperature by a median 1%. It changed those stiffnesses and magnon speeds that we would give as values by a median 3%, and one in ten by over 14%, and it reversed the order's stability against small turns in 9 of the metals.", "With all its spins parallel, the crystal lies 12 meV per spin above this order in r²SCAN, which is far more than in the model. The long magnons' speed rests on that energy, so the model's, 8.7 to 19 km/s, isn't given as a value."]}, "run_times": {"this_property": ["Our DFT code, r²SCAN single point (14 atoms, 72 k-points, spin-polarised, light settings): 15 s on 4 vCPUs (AMD EPYC).", "Our DFT code, r²SCAN single point with exchange couplings (14 atoms, 432 k-points, spin-polarised): 9.1 min on 16 vCPUs (Intel Xeon).", "UppASD, classical Heisenberg Monte Carlo temperature scan with the model's ground state and spin waves (4 spins and 1,888 couplings per cell, supercells of some thousands of spins): 12 min on 2 vCPUs (AMD EPYC).", "Together these used 2.9 vCPU-hours."]}}